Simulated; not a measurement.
{"property": "adsorption energy", "adsorbate": "InMe3", "adsorbate_name": "trimethylindium", "adsorbate_formula": "C3H9In", "surface": "bare Ta(110)", "series": ["Adsorption of the compounds MMe3 on bare Ta(110), changing the central atom M", "Adsorption of InMe3 on the close-packed faces of bare metals, changing the metal"], "definition": "The energy of the slab with one adsorbate, less those of the relaxed clean slab and the free adsorbate, so that a negative one means binding. It has no zero-point, thermal or spin–orbit term.", "method": "Plane-wave PAW DFT, with a dipole correction and Gaussian smearing of 0.2 eV, extrapolated to none. r²SCAN+rVV10 relaxed the slabs at a cutoff of 570 eV with a shifted 3×3 mesh. rev-vdW-DF2 and vdW-DF2 each relaxed the lowest structure and its references again, with no search of its own (so a looser form may be lower in it) and with the slab scaled to its own lattice, at 510 eV (570 for vdW-DF2). The free adsorbate is in a box, at Γ with 0.01 eV of smearing, relaxed from a conformer that the learned potential OrbMol chose. The DFT code's cutoffs are the middle of a smooth edge, and its single points have its search for lower electronic states. The slab's runs have no spin.", "slab": "The slab was cut from the bulk crystal, with 4 atomic layers. The lowest 2 are held at the bulk's places. Its cell has 64 Ta, and one adsorbate on one side, which is 0.81 per nm².", "search": "The learned potential PET-MAD with D3 and another learned potential proposed poses from 240 starts and 48 further moves. DFT took a few steps in 13 trials, and went on to relax 5. The search was for the whole molecule, and didn't look for its reactions, whose products may lie much lower. Starts were put in contact, so a barrier may lie between the gas and a structure here.", "known_errors": "Against 16 measured energies of NH₃ and small organic molecules on Cu, Ag, Au and Pt, r²SCAN+rVV10 failed our check. It missed them by 0.22 eV on average (31% of their mean), always binding too strongly, and changes between like cases by 0.22 eV (42%). The other methods' errors in the energies were 11% in rev-vdW-DF2, 34% in vdW-DF2 and 55% in RPBE (4 cases). None of those adsorbates had In. Against the RPA on its own structures, on Cu, Ru, Mo and TiN, r²SCAN+rVV10 bound molecules more strongly by 0.42 eV on average (44%, in 38 cases), and atoms and radicals by 0.45 eV (12%, in 17). rev-vdW-DF2 did so by 21% and 13%. In 70 random cases, two searches that were at least as thorough as this one differed by over 0.05 eV in five (by up to 1.2 eV, or about 50%), and in a sixth only one of them found a minimum with the molecule whole. So a lower structure is missed in a few per cent or more. In 25 cases, 1.3 to 2 times the area moved the energy by 0.02 eV on average (1%), and 0.19 at most. On ten metallic faces two more held layers moved CO's and O's energies by 0.06 eV on average (2%), and by 0.13 at most.", "adsorption_energy_eV": {"r²SCAN+rVV10": -2.56, "rev-vdW-DF2": -2.05, "vdW-DF2": null}, "why_null": {"vdW-DF2": "It didn't keep this form in that functional. It is split into CH3In (bonded to the surface's Ta) and 2 × CH3 (bonded to the surface's Ta). Within the adsorbate 2 In–C bonds opened."}, "agreement": "The 2 functionals agree on the sign. They span 0.51 eV, or 20% of r²SCAN+rVV10's value.", "lower_product_from_another_start": {"about": "So in r²SCAN+rVV10 the whole adsorbate is at best metastable. The barrier to this wasn't calculated and may be high, and other products may lie lower.", "binding": "It is split into CH3In (bonded to the surface's Ta) and 2 × CH3 (bonded to the surface's Ta). Within the adsorbate 2 In–C bonds opened.", "energy_from_the_same_zero_eV": {"r²SCAN+rVV10": -4.91, "rev-vdW-DF2": -4.2, "vdW-DF2": -2.92}}, "log10_of_the_desorption_rate_per_s": {"about": "Only an estimate, which takes the binding energy for the barrier. Its prefactor of 1e16 per second is assumed, and could be off by two or three powers of ten. Each 0.1 eV of error in the energy is about another, and r²SCAN+rVV10 mostly binds too strongly, so the true rate is probably higher, and may lie outside the range. A reaction may come first.", "150 °C": {"r²SCAN+rVV10": -14, "range_over_the_functionals": [-14, -8]}, "300 °C": {"r²SCAN+rVV10": -7, "range_over_the_functionals": [-7, -2]}}, "in_r²SCAN+rVV10": {"geometry": {"about": "A bond here is a distance within 0.4 Å of the sum of two covalent radii, or 0.3 Å with H.", "binding": "Its In is bonded to 3 Ta of the surface; 2 of its C are each bonded to 1 Ta of the surface; 2 of its H are each bonded to 1 Ta of the surface.", "bonds_to_the_surface": {"adsorbate In (which had bonds to 3 C) to surface Ta": {"ang": [2.85, 2.97, 3.04], "bond_index_ICOBI": [0.44, 0.24, 0.23]}, "adsorbate C (which had bonds to 3 H and 1 In) to surface Ta": {"ang": [2.26, 2.27], "bond_index_ICOBI": [0.54, 0.54]}, "adsorbate H (which had bonds to 1 C) to surface Ta": {"ang": [2.14, 2.18], "bond_index_ICOBI": [0.08, 0.07]}}, "height_of_its_lowest_In_over_the_outermost_Ta_ang": 2.45, "its_most_changed_bonds_free_and_adsorbed_ang": {"In–C": [[2.169, 2.507], [2.169, 2.503], [2.169, 2.15]], "C–H": [[1.089, 1.149], [1.091, 1.141], [1.089, 1.093], [1.093, 1.089]]}, "angles_free_and_adsorbed_deg": {"at its bonded In": [[119.3, 120.0, 120.7], [87.3, 96.9, 96.9]]}, "largest_move_in_the_slab_but_for_H_ang": {"Ta": 0.35}, "shortest_distance_to_its_periodic_images_ang": 6.28}, "parts_of_the_energy_eV": {"straining_the_slab": 0.75, "straining_the_adsorbate": 2.96, "between_its_periodic_images_without_the_slab": -0.01, "joining_the_two_in_those_shapes": -6.26}, "rVV10's_term_within_the_whole_eV": -0.53, "bader_charges_e": {"net_on_the_adsorbate's_atoms": -0.84, "at_its_closest_bonds_before_and_after": {"adsorbate C (which had bonds to 3 H and 1 In)": [-0.38, -0.56], "adsorbate In (which had bonds to 3 C)": [1.23, 0.61], "adsorbate H (which had bonds to 1 C)": [-0.01, -0.07], "surface Ta": [-0.13, -0.09]}}, "dipole_of_the_free_adsorbate_debye": 0.01, "work_function_clean_and_covered_eV": [4.98, 4.3], "d_band_centre_of_the_clean_site_from_the_fermi_level_eV": {"Ta": 1.24}, "other_relaxed_structures": [{"binding": "Its In is bonded to 3 Ta of the surface; 2 of its C are each bonded to 1 Ta of the surface; 2 of its H are each bonded to 1 Ta of the surface.", "closest_bonds": ["adsorbate In (which had bonds to 3 C) to surface Ta, 2.79 Å", "adsorbate C (which had bonds to 3 H and 1 In) to surface Ta, 2.25 Å"], "energy_from_the_same_zero_eV": -2.43}], "structure": {"about": "In Å, from the slab's nearest atom, with z along the outward normal.", "cell_ang": [[11.41, 0.0, 0.0], [-3.803, 10.757, 0.0], [0.0, 0.0, 28.0]], "adsorbate": ["In -1.51 1.51 2.16", "C -3.30 -0.23 2.25", "H -2.89 -1.12 2.74", "H -4.21 -0.62 1.69", "H -3.75 0.41 3.02", "C -1.48 1.95 4.27", "H -2.36 2.55 4.53", "H -0.58 2.53 4.50", "H -1.48 1.03 4.84", "C 0.15 -0.37 2.23", "H -0.44 -1.10 2.79", "H 0.92 -1.00 1.65", "H 0.78 0.19 2.93"], "nearest_atoms_of_the_slab": ["Ta 0.00 0.00 0.00", "Ta -2.92 -0.02 0.04", "Ta -5.76 -0.02 -0.35", "Ta 0.98 -2.79 -0.32", "Ta -0.96 2.69 -0.37", "Ta 2.87 -0.06 -0.33", "Ta -4.80 -2.78 -0.35", "Ta -3.84 2.66 -0.30", "Ta -1.95 -2.70 -0.38", "Ta 3.81 -2.78 -0.30"]}}, "as_the_other_functionals_relaxed_it": {"rev-vdW-DF2": {"lattice_longer_by_percent": 0.2, "bond_from_its_In_to_Ta_ang": 2.85}}, "orbital_levels_from_the_vacuum_eV": {"about": "An empty level within 1.2 eV of the vacuum is left out.", "r²SCAN+rVV10": {"free_adsorbate": {"highest_filled": -6.04, "lowest_empty": -1.29}}}, "runs_below": "They are those on the slab with its adsorbate, and any that ran out of memory. The references' had like inputs, and are left out with their warnings. The first steps were stopped after six on purpose, which the DFT code can call a failure.", "run_times": ["relaxations with a learned potential, and not DFT (77 atoms): 29 s on one shared H100.", "search for poses with the learned potential PET-MAD-S 1.6.0 and D3 (77 atoms): 728 s on 16 vCPUs (AMD EPYC).", "run in the DFT code that needed more memory, 17 runs: 159 to 841 s each on 8 vCPUs (AMD EPYC).", "r²SCAN+rVV10 first steps from several poses in the DFT code, 4 runs (77 atoms): 1,933 to 2,759 s each on 16 vCPUs (AMD EPYC, Intel Xeon).", "r²SCAN+rVV10 relaxation, 5 runs (77 atoms): 205 to 1,922 s each on 16 vCPUs (AMD EPYC, Intel Xeon).", "r²SCAN+rVV10 single point, 3 runs (77 atoms): 506 to 1,219 s each on 16 vCPUs (AMD EPYC).", "rev-vdW-DF2 relaxation, 2 runs (77 atoms): 624 to 758 s each on 16 vCPUs (AMD EPYC).", "rev-vdW-DF2 single point, 2 runs (77 atoms): 160 to 181 s each on 16 vCPUs (AMD EPYC).", "vdW-DF2 relaxation, 2 runs (77 atoms): 565 to 2,903 s each on 16 vCPUs (Intel Xeon).", "vdW-DF2 single point, 2 runs (77 atoms): 194 to 214 s each on 16 vCPUs (AMD EPYC)."]}